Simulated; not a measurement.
{"material": "amorphous Al₆₀Si₃₂Y₈ oxide", "family": "silicate glasses and oxynitrides", "design": {"base": "Al", "second": "Si", "second_percent": 32, "third": "Y", "third_percent": 8, "fourth": null, "fourth_percent": 0, "nitrogen": 0}, "nominal_atomic_percent": {"Al": 22.56, "O": 62.41, "Si": 12.03, "Y": 3.01}, "method": "One cell of this glass, which learned potentials quenched from the melt and DFT then relaxed. One cell's values scatter about the glass's. Springs kept the hot anions from pairing. So fast a quench leaves more disorder than a real glass has, and the composition may really crystallise or unmix. VASP then calculated the cells in r²SCAN+rVV10 at one k-point, without spin. A cell counts as relaxed if no force is over 0.15 eV/Å. A learned potential proposes how the ions follow a strain or a field, and directions in which it slides are pinned. That can leave one cell's modulus a fifth too high. The moduli are Voigt's averages, an upper bound. Neighbours are counted within 1.32 times the cation's usual distance to its three nearest anions, and their means are over the cations. The mean bond length averages each kind of bond's median. The formation energy is from the elements' crystals and molecules, whose runs had their own cutoff and k-meshes, with no correction. The electrons' responses are plain r²SCAN's. The spectrum is of independent electrons on a finer mesh, with the empty bands raised by HSE06's shift. Tauc's line is fitted where α is 30,000 to 200,000 per cm, and no gap is given where it ends well below the cells' lowest transitions. The index is at 633 nm, from ε∞ in a finite field, with that spectrum's dispersion.", "check_against_measurements": {"summary": "Against measurements on dense films and bulk glasses of oxides and oxynitrides, this method's mean error, and its root-mean-square error in a change, were: density 1% low and 5% (45 cases); Young's modulus 18% low and 21% (29 cases); index 1% high and 3% (34 cases); dielectric constant κ 3% low and 37% (76 cases); Tauc gap 13% low and 23% (31 cases, and 1 with no value). Over amorphous materials of all sorts, they were 1% high and 2% for 50 bond lengths, and 1% high and 13% for 53 coordination numbers. No formation energy or thermal conductivity was compared.", "properties": {"density": {"bar": "met", "least_change_taken_as_resolved": "12%"}, "Young's modulus": {"bar": "missed, with an error in a change of 21% (23% among films), against a bar of 11% and 64% for predicting no change", "least_change_taken_as_resolved": "26%"}, "refractive index": {"bar": "missed, with an error in a change of 4.1% among films, against a bar of 3.5% and 19% for predicting no change", "least_change_taken_as_resolved": "7%"}, "dielectric constant κ": {"bar": "missed, with an error in a change of 37% (45% among films), against a bar of 15% and 90% for predicting no change", "least_change_taken_as_resolved": "45%"}, "Tauc gap": {"bar": "missed, with an error in a change of 23%, against a bar of 9% and 39% for predicting no change", "least_change_taken_as_resolved": "26%"}, "mean bond length": {"bar": "missed, with an error in a change of 2.7% among films, against a bar of 2% and 22% for predicting no change", "least_change_taken_as_resolved": "4%"}, "mean coordination number": {"bar": "missed, with an error in a change of 13% (15% among films), against a bar of 10% and 69% for predicting no change", "least_change_taken_as_resolved": "17%"}}}, "atoms_in_the_cell": {"Al": 23, "O": 63, "Si": 12, "Y": 3}, "density_g_per_cm3": 3.105, "youngs_modulus_gpa": 120.616, "mean_coordination": 4.5, "mean_bond_length_angstrom": 1.821, "formation_energy_ev_per_atom": -3.167, "static_dielectric_constant": 7.765, "refractive_index": 1.647, "tauc_gap_ev": 5.992, "bulk_modulus_gpa": 93.147, "shear_modulus_gpa": 46.962, "electronic_dielectric_constant": 2.673, "hse06_gap_between_levels_at_gamma_ev": 5.431, "failures": [], "structure_from_the_learned_potential": {"cubic_cell_side_angstrom": 10.617, "positions_angstrom": {"Al": [[7.622, 7.852, 8.997], [5.488, 5.825, 8.101], [1.6, 5.954, 3.558], [6.652, 4.466, 1.997], [5.405, 7.125, 0.352], [2.118, 4.285, 9.069], [2.177, 3.991, 1.603], [1.224, 1.084, 6.476], [10.002, 4.57, 2.731], [8.982, 10.551, 5.714], [3.176, 0.766, 9.262], [4.875, 4.186, 10.518], [2.231, 4.222, 5.976], [3.994, 4.207, 3.354], [4.009, 8.439, 8.361], [1.912, 8.98, 4.612], [7.164, 2.23, 7.16], [5.712, 4.704, 5.333], [9.871, 7.421, 4.74], [5.061, 9.349, 5.183], [8.404, 6.789, 1.225], [1.759, 9.51, 10.339], [3.489, 6.944, 5.965]], "O": [[9.211, 8.115, 8.295], [2.804, 7.546, 7.461], [0.932, 3.09, 9.366], [5.965, 3.13, 0.916], [7.204, 6.45, 7.899], [2.002, 2.48, 5.507], [1.118, 5.806, 9.307], [4.476, 1.509, 10.185], [9.391, 3.587, 5.112], [3.355, 9.608, 9.463], [6.257, 8.351, 4.487], [3.004, 4.057, 7.585], [7.997, 7.765, 2.562], [8.024, 2.13, 8.643], [8.93, 8.923, 4.626], [3.57, 8.46, 5.016], [7.349, 10.308, 3.198], [2.712, 0.981, 7.584], [1.731, 0.055, 4.947], [7.116, 0.903, 0.154], [7.26, 5.492, 5.397], [2.304, 5.911, 5.221], [1.063, 4.176, 3.454], [4.85, 7.113, 9.225], [9.357, 6.63, 6.215], [9.061, 10.4, 9.398], [5.474, 4.371, 8.95], [7.186, 7.319, 0.022], [1.996, 7.82, 3.138], [4.921, 6.058, 6.431], [1.84, 7.471, 0.475], [3.013, 5.447, 2.534], [0.656, 5.089, 1.213], [5.719, 4.57, 3.478], [4.999, 9.252, 7.004], [8.076, 1.548, 5.799], [1.516, 0.686, 10.05], [5.351, 0.902, 2.085], [0.744, 8.968, 9.014], [3.106, 4.235, 10.59], [9.532, 2.854, 2.863], [5.859, 0.983, 7.56], [0.617, 4.717, 6.693], [6.544, 9.242, 8.956], [7.612, 9.812, 6.646], [9.843, 7.017, 0.276], [3.96, 4.008, 5.1], [2.218, 9.697, 1.418], [5.566, 5.489, 0.946], [10.325, 10.264, 6.964], [8.317, 5.108, 1.887], [8.764, 4.379, 7.422], [7.189, 2.207, 3.581], [4.286, 7.959, 1.398], [1.206, 2.476, 1.293], [9.662, 1.79, 0.108], [3.26, 2.872, 2.58], [6.035, 3.322, 6.405], [10.536, 2.176, 7.042], [5.241, 0.455, 4.679], [10.366, 6.268, 3.504], [9.823, 0.921, 4.381], [0.725, 8.053, 5.467]], "Si": [[10.02, 3.624, 6.627], [0.663, 6.333, 0.171], [8.125, 5.709, 6.69], [0.62, 2.032, 10.492], [8.786, 2.259, 4.271], [9.97, 9.553, 8.402], [6.366, 10.057, 7.589], [5.701, 1.517, 0.632], [6.269, 0.867, 3.418], [2.73, 8.187, 1.71], [7.567, 8.787, 3.684], [8.427, 1.215, 9.86]], "Y": [[4.185, 2.106, 6.322], [0.602, 6.97, 7.457], [1.135, 1.916, 3.46]]}}, "structure_relaxed_by_dft": {"cubic_cell_side_angstrom": 10.608, "positions_angstrom": {"Al": [[7.609, 7.84, 8.98], [5.479, 5.806, 8.092], [1.594, 5.948, 3.561], [6.655, 4.462, 1.989], [5.406, 7.124, 0.355], [2.122, 4.286, 9.059], [2.172, 3.986, 1.606], [1.225, 1.076, 6.474], [9.992, 4.569, 2.72], [8.975, 10.54, 5.704], [3.165, 0.767, 9.254], [4.871, 4.182, 10.518], [2.241, 4.224, 5.977], [4.002, 4.217, 3.339], [4.011, 8.433, 8.358], [1.908, 8.978, 4.606], [7.152, 2.232, 7.151], [5.713, 4.703, 5.319], [9.864, 7.416, 4.739], [5.05, 9.342, 5.18], [8.4, 6.792, 1.213], [1.758, 9.497, 10.336], [3.489, 6.94, 5.956]], "O": [[9.198, 8.1, 8.291], [2.81, 7.535, 7.457], [0.94, 3.089, 9.358], [5.956, 3.125, 0.926], [7.193, 6.436, 7.891], [2.002, 2.486, 5.512], [1.122, 5.8, 9.3], [4.464, 1.51, 10.174], [9.401, 3.577, 5.111], [3.349, 9.603, 9.456], [6.238, 8.34, 4.474], [3.021, 4.071, 7.582], [7.983, 7.764, 2.549], [8.008, 2.13, 8.634], [8.917, 8.911, 4.621], [3.561, 8.453, 5.01], [7.339, 10.305, 3.2], [2.709, 0.975, 7.576], [1.723, 0.061, 4.944], [7.105, 0.899, 0.157], [7.264, 5.484, 5.387], [2.3, 5.906, 5.222], [1.066, 4.17, 3.441], [4.848, 7.101, 9.217], [9.359, 6.622, 6.213], [9.054, 10.393, 9.383], [5.491, 4.359, 8.956], [7.18, 7.313, 0.015], [1.988, 7.807, 3.143], [4.92, 6.051, 6.42], [1.853, 7.457, 0.478], [3.004, 5.45, 2.533], [0.652, 5.079, 1.213], [5.724, 4.586, 3.469], [4.988, 9.245, 6.999], [8.066, 1.551, 5.791], [1.509, 0.682, 10.044], [5.331, 0.883, 2.08], [0.744, 8.95, 9.016], [3.102, 4.232, 10.585], [9.499, 2.863, 2.856], [5.85, 0.986, 7.549], [0.629, 4.705, 6.7], [6.539, 9.238, 8.949], [7.598, 9.808, 6.624], [9.846, 7.027, 0.282], [3.96, 4.008, 5.085], [2.209, 9.684, 1.427], [5.56, 5.486, 0.949], [10.318, 10.246, 6.955], [8.314, 5.112, 1.872], [8.764, 4.373, 7.418], [7.164, 2.213, 3.579], [4.295, 7.962, 1.406], [1.199, 2.473, 1.299], [9.648, 1.794, 0.107], [3.277, 2.879, 2.565], [6.032, 3.329, 6.396], [10.528, 2.158, 7.04], [5.225, 0.457, 4.68], [10.355, 6.262, 3.505], [9.803, 0.912, 4.364], [0.727, 8.048, 5.459]], "Si": [[10.022, 3.612, 6.629], [0.668, 6.327, 0.172], [8.122, 5.704, 6.686], [0.617, 2.031, 10.486], [8.768, 2.258, 4.267], [9.963, 9.537, 8.395], [6.358, 10.05, 7.581], [5.687, 1.513, 0.634], [6.251, 0.868, 3.416], [2.733, 8.174, 1.721], [7.554, 8.778, 3.678], [8.415, 1.214, 9.851]], "Y": [[4.181, 2.105, 6.308], [0.616, 6.962, 7.446], [1.14, 1.907, 3.47]]}}, "run_times": ["melt and quench on the learned potential PET-MAD-S 1.6 (with VASP's single points, to correct its pressure), 6 runs (96 to 101 atoms): 4,773 to 7,617 s each on 4 vCPUs (AMD EPYC).", "r²SCAN+rVV10 relaxation in VASP, 6 runs (96 to 101 atoms): 273 to 449 s each on 16 vCPUs (AMD EPYC, Intel Xeon).", "r²SCAN response to a field in VASP, 4 runs (96 to 101 atoms): 503 to 1,312 s each on 16 vCPUs (AMD EPYC, Intel Xeon).", "r²SCAN+rVV10 force constants in VASP, 4 runs (96 to 101 atoms): 368 to 508 s each on 16 vCPUs (AMD EPYC, Intel Xeon).", "r²SCAN+rVV10 elastic constants in VASP, 6 runs (96 to 101 atoms): 728 to 1,159 s each on 16 vCPUs (AMD EPYC, Intel Xeon).", "HSE06 levels in VASP, 4 runs (96 to 101 atoms): 94 to 185 s each on 16 vCPUs (AMD EPYC, Intel Xeon).", "r²SCAN optical spectrum in VASP, 4 runs (96 to 101 atoms): 373 to 647 s each on 16 vCPUs (AMD EPYC, Intel Xeon)."]}